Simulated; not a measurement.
{"formula": "CsK2B4PO10", "space_group": "P-1", "property": "relaxed structure and formation energy", "method": {"name": "r²SCAN", "program": "dft", "known_error": "On oxides and halides in our tests, it missed measured formation enthalpies by 0.07 eV per atom and volumes by 1% on average. Its competing phases and elements may have used any of our builds. Put on one zero, their energies agreed within 0.13 meV per atom in nine of ten, but about one magnetic run in fifty ended in another state."}, "notes": ["A learned potential took the relaxation's first steps, and DFT finished it. No distortion of lower symmetry was looked for, except any that an order of spins or orbitals brings, so the crystal may be unstable against one.", "The hull is built from a list of measured and predicted phases of these elements, in the same method. Most of those were relaxed by a learned potential and then loosely by DFT, which in a few left the potential's cell as it was.", "A label such as K1 counts that element's sites, in the structure's order.", "Our list of phases has no other structure of this formula, so none was compared.", "The gap in r²SCAN is typically 20 to 30% too narrow, by our tests."], "structure": {"cell": {"a": 6.63, "b": 6.62, "c": 13.255, "alpha": 86.63, "beta": 79.69, "gamma": 60.15}, "sites": [["Cs", "2i", 0.1834, 0.4397, 0.3463], ["K", "2i", 0.221, 0.8224, 0.5951], ["K", "2i", 0.2847, 0.2999, 0.0633], ["B", "2i", 0.1344, 0.814, 0.1429], ["B", "2i", 0.1715, 0.7884, 0.868], ["B", "2i", 0.288, 0.0869, 0.8072], ["B", "2i", 0.4294, 0.3616, 0.835], ["P", "2i", 0.4847, 0.2223, 0.6369], ["O", "2i", 0.0323, 0.251, 0.8285], ["O", "2i", 0.0675, 0.0429, 0.1183], ["O", "2i", 0.2184, 0.568, 0.8892], ["O", "2i", 0.2507, 0.9351, 0.3931], ["O", "2i", 0.3392, 0.8486, 0.8324], ["O", "2i", 0.362, 0.3517, 0.5487], ["O", "2i", 0.3654, 0.0784, 0.6905], ["O", "2i", 0.3626, 0.6475, 0.1375], ["O", "2i", 0.4193, 0.1525, 0.8586], ["O", "2i", 0.4277, 0.4113, 0.7212]], "relaxed_in": "r²SCAN", "before_relaxation": {"source": "a calculated one from the Open Quantum Materials Database", "space_group": "P-1", "cell": {"a": 6.594, "b": 6.594, "c": 13.018, "alpha": 86.85, "beta": 79.82, "gamma": 60.21}, "sites": [["Cs", "2i", 0.179, 0.4397, 0.3468], ["K", "2i", 0.2146, 0.821, 0.5992], ["K", "2i", 0.2855, 0.2982, 0.0646], ["B", "2i", 0.1374, 0.812, 0.1406], ["B", "2i", 0.1674, 0.7872, 0.8695], ["B", "2i", 0.2881, 0.0841, 0.8068], ["B", "2i", 0.4279, 0.3611, 0.8361], ["P", "2i", 0.4862, 0.2201, 0.6337], ["O", "2i", 0.0313, 0.2521, 0.8293], ["O", "2i", 0.0729, 0.0421, 0.1162], ["O", "2i", 0.2115, 0.5663, 0.8912], ["O", "2i", 0.2466, 0.9389, 0.3966], ["O", "2i", 0.3385, 0.8447, 0.832], ["O", "2i", 0.3608, 0.3515, 0.5439], ["O", "2i", 0.3648, 0.0748, 0.6877], ["O", "2i", 0.3669, 0.6425, 0.1339], ["O", "2i", 0.423, 0.1476, 0.8592], ["O", "2i", 0.4278, 0.4117, 0.7201]]}}, "values": {"formation_energy_eV_per_atom": -2.56, "energy_above_hull_meV_per_atom": 0, "cohesive_energy_eV_per_atom": 5.83, "band_gap_eV": 5.6, "gap_is_direct": false, "least_direct_gap_eV": 5.62, "density_g_per_cm3": 2.98, "volume_Å3_per_atom": 13.78, "magnetic_order": "none", "dimensions_of_bonding": 3, "is_polar": false, "nearest_neighbours_Å": {"B–O": 1.35, "P–O": 1.51, "K–O": 2.69, "Cs–O": 3.04}, "neighbours": {"Cs": "10 O at 3.04 to 3.62 Å [1 more O at 3.92 Å]", "K1": "6 O at 2.69 to 2.94 Å [1 more O at 3.41 Å]", "K2": "9 O (8 at 2.72 to 2.95 and 1 at 3.34 Å) [2 more O at 3.89 to 3.96 Å]", "B1 and B2": "3 O at 1.35 to 1.40 Å", "B3 and B4": "4 O at 1.43 to 1.53 Å", "P": "4 O (1 at 1.51, 1 at 1.52 and 2 at 1.58 Å)", "O1 and O5": "2 B at 1.36 to 1.47 Å (124° apart), 1 K at 2.78 to 2.92 Å and 1 Cs at 3.05 to 3.33 Å", "O2": "2 B at 1.39 and 1.40 Å (120° apart) and 1 K at 2.72 Å", "O3 and O9": "2 B at 1.36 to 1.48 Å (122° apart) and 2 K at 2.77 to 2.95 Å", "O4": "1 P at 1.52 Å, 2 K at 2.69 and 2.74 Å and 2 Cs at 3.18 and 3.62 Å", "O6": "1 P at 1.51 Å, 2 K at 2.79 and 2.84 Å and 2 Cs at 3.04 and 3.22 Å", "O7 and O10": "1 B at 1.53 Å, 1 P at 1.58 Å (B–O–P 122 to 123°), 1 K at 2.77 to 2.94 Å and 1 Cs at 3.17 to 3.23 Å", "O8": "2 B at 1.35 and 1.46 Å (135° apart), 2 K at 2.86 and 3.34 Å and 1 Cs at 3.31 Å"}, "shortest_distances_of_other_pairs_Å": {"K–B": 3.07, "K–P": 3.28, "Cs–B": 3.5, "Cs–K": 3.65, "Cs–P": 3.81, "K–K": 3.81}, "lowest_mixture_of_other_formulas": [{"formula": "CsB3O5", "space_group": "P2_12_12_1", "share_of_atoms": 0.5, "formation_energy_eV_per_atom": -2.592, "structure_is_from": "the Materials Project"}, {"formula": "K3B4PO10", "space_group": "P-1", "share_of_atoms": 0.25, "formation_energy_eV_per_atom": -2.551, "structure_is_from": "OQMD"}, {"formula": "K5P3O10", "space_group": "C2/c", "share_of_atoms": 0.25, "formation_energy_eV_per_atom": -2.455, "structure_is_by_analogy": true}], "energy_above_that_mixture_meV_per_atom": -12}, "notes_on_the_results": {"notes": ["Through their 3 O, B1 and B2 each share corners with 3 B (B–O–B 120 to 135°). Through their 4 O, B3 and B4 each share corners with 3 B (B–O–B 122 to 135°) and 1 P. Through its 4 O, P shares corners with 2 B. That count leaves out Cs and K.", "The formation energy is relative to bcc Cs, bcc K, α-rhombohedral B, black P (measured enthalpies usually start from red P or else from white P, which lies higher) and O₂ molecules.", "No moments survive from a start with parallel spins.", "The band gap is indirect, from a point near k = (0.26, 0.03, 0.55) to Γ. The least direct gap lies at Γ. Here k is in the reciprocal axes of the conventional cell."]}, "run_times": {"relaxation_and_ground_state": ["The learned potential PET-MAD, first guess at the structure, which DFT may not use (36 atoms): 14 s on 4 vCPUs (AMD EPYC).", "r²SCAN single point, 2 runs (36 atoms): 18 s (24 k-points, spin-polarised) and 64 s (96 k-points) on 16 vCPUs (Intel Xeon).", "r²SCAN relaxation (36 atoms, 24 k-points, 7 steps): 23 s on 16 vCPUs (Intel Xeon).", "r²SCAN single point with band energies, 2 runs (36 atoms, 24 k-points): 16 s (bands at 30 k-points) and 31 s (bands at 108 k-points) on 16 vCPUs (Intel Xeon).", "Together these used 41 vCPU-minutes."]}}